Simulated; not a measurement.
{"formula": "K2Ti6O13", "space_group": "C2/m", "property": "relaxed structure and ground state", "method": {"name": "optB88-vdW", "program": "VASP 6.6.1", "in_general": "The crystal is relaxed with density functional theory in VASP, a plane-wave PAW code, using optB88-vdW, a nonlocal van der Waals functional, with spin. DFT starts from a learned potential's guess (PET-MAD or PET-OMat) where that lies near the starting structure, and from the starting structure too where the guess goes far. A few collinear magnetic orders are tried wherever a moment survives, and the relaxation keeps the starting symmetry unless such an order lowers it. All this is at 0 K, for perfectly ordered crystals, without zero-point energy, spin–orbit coupling or a Hubbard U. VASP gives the energies, forces and stresses, and our own optimiser moves the atoms and the cell, with the stress corrected for the finite cutoff."}, "values": {"volume_Å3_per_atom": 12.8, "density_g_per_cm3": 3.54, "formation_energy_eV_per_atom": -3.211, "band_gap_eV": 2.85, "least_direct_gap_eV": 2.93, "magnetic_order": "none"}, "structure": {"cell": {"a": 15.632, "b": 3.8, "c": 9.184, "beta": 99.74}, "sites": [["K", "4i", 0.4546, 0, 0.2454], ["Ti", "4i", 0.1147, 0, 0.0967], ["Ti", "4i", 0.1702, 0, 0.4378], ["Ti", "4i", 0.2316, 0, 0.7752], ["O", "2a", 0, 0, 0], ["O", "4i", 0.077, 0, 0.2912], ["O", "4i", 0.1333, 0, 0.6159], ["O", "4i", 0.1669, 0, 0.9158], ["O", "4i", 0.2395, 0, 0.2412], ["O", "4i", 0.2968, 0, 0.5715], ["O", "4i", 0.3584, 0, 0.8867]], "relaxed_in": "optB88-vdW", "starting_structure": "a measured one from the Crystallography Open Database", "before_relaxation": {"space_group": "C2/m", "cell": {"a": 15.582, "b": 3.82, "c": 9.112, "beta": 99.76}, "sites": [["K", "4i", 0.454, 0, 0.2474], ["Ti", "4i", 0.1142, 0, 0.098], ["Ti", "4i", 0.1716, 0, 0.4386], ["Ti", "4i", 0.2325, 0, 0.7762], ["O", "2a", 0, 0, 0], ["O", "4i", 0.0764, 0, 0.291], ["O", "4i", 0.133, 0, 0.616], ["O", "4i", 0.1677, 0, 0.917], ["O", "4i", 0.237, 0, 0.237], ["O", "4i", 0.2964, 0, 0.572], ["O", "4i", 0.3591, 0, 0.891]]}}, "measured": ["Measured at an unlisted temperature: a = 15.582 Å, b = 3.820 Å, c = 9.112 Å and β = 99.76° (Cid-Dresdner and Buerger, Zeitschrift für Kristallographie 117, 411, 1962; COD 9008090). The relaxed volume is 0.6% larger. In the measured cell, the relaxed fractional coordinates put every atom within 0.05 Å of its measured place."], "notes_on_the_results": {"notes": ["Relaxed K₂Ti₆O₁₃: space group C2/m, 21 atoms in the primitive cell, 12.80 Å³ per atom, 3.54 g/cm³", "Neighbours: K has 8 O at 2.68 to 3.12 Å [3 more O at 3.35 to 3.38 Å]. Ti1, Ti2 and Ti3 have 6 O at 1.77 to 2.28 Å [TiO₆ octahedron, uneven bonds, angles 78 to 109°]. O1 has 2 Ti at 1.86 Å (180° apart) and 4 K at 3.12 Å. O2 and O3 have 2 Ti at 1.81 to 1.97 Å (110° apart) and 2 K at 2.68 to 2.78 Å. O4 has 2 Ti at 1.77 and 1.97 Å (170° apart) and 2 K at 2.91 Å. O5 and O6 have 4 Ti at 1.96 to 2.28 Å. O7 has 3 Ti (2 at 1.95 and 1 at 2.07 Å). The shortest Ti–Ti distance is 3.09 Å, K–Ti 3.45 Å and K–K 3.80 Å.", "Formation energy: −3.211 eV per atom, from bcc K (space group Im-3m), hcp Ti (space group P6_3/mmc) and O₂ molecules.", "Magnetism: no moments survive from a start with parallel spins.", "Band gap (optB88-vdW): 2.85 eV, indirect, from the zone-boundary point k = (0.5, 0.5, −0.5) to Γ. The least direct gap is 2.93 eV, at the zone-boundary point k = (0.5, 0.5, 0). Here k is in the reciprocal axes of the conventional cell."]}, "run_times": {"this_calculation": ["VASP, optB88-vdW single point, 2 runs (21 atoms): 2.2 min (80 k-points) and 3.6 min (25 k-points, spin-polarised, light settings) on 32 vCPUs (Intel Xeon).", "The learned potential PET-OMat, finite-difference Hessian to precondition DFT's relaxation (21 atoms): 13 s on 4 vCPUs (Intel Xeon).", "VASP, optB88-vdW relaxation (21 atoms, 25 k-points, 3 steps): 2.3 min on 32 vCPUs (AMD EPYC).", "VASP, optB88-vdW single point with band energies (21 atoms, 36 k-points, bands at 133 k-points): 9.7 min on 32 vCPUs (AMD EPYC).", "Together these used 9.5 vCPU-hours."]}}